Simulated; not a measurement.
{"formula": "MnTiO3", "space_group": "R-3", "property": "the band gap in LAK, TASK, mTASK or HLE17, semilocal stand-ins for a hybrid", "method": {"name": "a meta-GGA made for gaps, starting from the crystal as relaxed in r²SCAN+U (U = 1.7 eV on Mn and 1.4 eV on Ti)", "program": "VASP 6.6.1", "settings": {"functional": "mTASK"}, "run_in": "mTASK", "in_general": "Each meta-GGA is self-consistent on the ground state's structure and magnetic order, without spin–orbit coupling. In our tests against measured gaps, mean errors for s–p semiconductors and wide-gap insulators were: TASK +0.1 and −0.5 eV, mTASK +0.4 and +0.5, LAK −0.2 and −2.4, HLE17 −0.3 and −1.7, and r²SCAN −0.6 and −2.5. All were low for oxides with empty d shells, and TASK averaged −0.7 in oxides and fluorides. VASP gives the levels, and our own scripts find the band edges. Any check in GPAW calls Libxc through a wrapper of our own for LAK and HLE17, and makes some of its PAW files afresh."}, "structure": {"cell": {"a": 5.143, "c": 14.29}, "sites": [["Mn", "6c", 0, 0, 0.1408], ["Ti", "6c", 0, 0, 0.3525], ["O", "18f", 0.015, 0.3775, 0.9227]], "relaxed_in": "r²SCAN+U (U = 1.7 eV on Mn and 1.4 eV on Ti)", "starting_structure": "a measured one from the Crystallography Open Database"}, "values": {"band_gap_in_mTASK_in_eV": 2.91, "excess_of_the_least_direct_gap_over_the_band_gap_in_mTASK_in_eV": 0.05}, "notes_on_the_results": {"notes": ["Band gap in mTASK, by VASP, on the structure and in the magnetic order that r²SCAN+U gave: 2.91 eV, indirect, from a point near k = (0.45, −0.05, 0.71) to a point near k = (0.07, 0.42, 0.67). The least direct gap is 2.97 eV, at a point near k = (0.5, −0.04, 0.07). Here k is in the reciprocal axes of the conventional cell.", "Band gap in r²SCAN+U itself, by our DFT code in the ground state: 2.64 eV, indirect, from a point near k = (0.43, −0.03, 0.73) to a point near k = (0.09, 0.39, 0.54).", "Moments within atomic spheres in mTASK: Mn 4.27 μB (r²SCAN+U has 4.15)."]}, "run_times": {"this_calculation": ["VASP, mTASK ground state and band-edge search, including its r²SCAN start (10 atoms, 98 k-points, spin-polarised): 18 min on 16 vCPUs (AMD EPYC)."]}}